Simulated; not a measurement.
{"formula": "Cs2HgB9Se9", "space_group": "P-1", "property": "elastic stiffness", "method": {"name": "r²SCAN, from the stresses under strains of about 1% with the atoms relaxed, at 0 K", "program": "dft", "known_error": "In our tests of r²SCAN on semiconductors and insulators without moments, the bulk modulus was typically 6% from the measured one (167 crystals), and the shear modulus 4%, mostly too high (57)."}, "notes": ["The constants are the independent ones, in Voigt's notation, with x along a and y in the plane of a and b.", "The first three moduli are a polycrystal's, as Hill's means of Reuss's and Voigt's bounds, and they give the sound speeds and the Debye temperature. The hydrostatic bulk modulus is a single crystal's, in the limit of zero pressure. The minimum conductivity is Cahill's estimate of what vibrations alone would carry in the same solid fully disordered, at high temperature, and isn't the crystal's.", "An elastically stable crystal can still have unstable vibrations.", "The values leave out spin–orbit coupling.", "The remaining notes are on the crystal's structure and ground state.", "The gap in r²SCAN is typically 20 to 30% too narrow, by our tests."], "caution": "Some of these results are doubtful; see the notes after them.", "values": {"bulk_modulus_GPa": 12.0, "shear_modulus_GPa": 4.7, "young_modulus_GPa": 12.4, "poisson_ratio": 0.33, "elastically_stable": true, "elastic_constants_GPa": {"C11": 15.1, "C12": 9.0, "C13": 11.6, "C22": 16.6, "C23": 13.5, "C33": 30.6, "C44": 4.8, "C55": 8.3, "C66": 5.1, "C14": 2.2, "C15": -2.3, "C16": 0.6, "C24": 4.1, "C25": -2.6, "C26": -2.8, "C34": 6.8, "C35": -5.7, "C36": -2.7, "C45": -1.3, "C46": -1.5, "C56": 1.4}, "density_g_per_cm3": 3.89, "hydrostatic_bulk_modulus_GPa": 9.5, "bulk_modulus_bounds_GPa": [9.5, 14.5], "shear_modulus_bounds_GPa": [3.8, 5.5], "universal_anisotropy_index": 2.8, "bulk_over_shear_modulus": 2.57, "young_moduli_along_x_y_z_GPa": [8.1, 7.9, 13.7], "linear_compressibilities_along_x_y_z_per_TPa": [38.3, 47.1, 19.9], "longitudinal_sound_speed_km_per_s": 2.17, "transverse_sound_speed_km_per_s": 1.1, "mean_sound_speed_km_per_s": 1.23, "debye_temperature_K": 124, "minimum_lattice_thermal_conductivity_W_per_m_K": 0.28}, "structure": {"cell": {"a": 10.106, "b": 10.971, "c": 11.26, "alpha": 101.94, "beta": 90.06, "gamma": 116.28}, "sites": [["Cs", "2i", 0.1824, 0.3475, 0.0186], ["Cs", "2i", 0.2074, 0.8319, 0.496], ["Hg", "2i", 0.3251, 0.3132, 0.5841], ["B", "2i", 0.255, 0.0906, 0.2813], ["B", "2i", 0.2561, 0.5838, 0.7906], ["B", "2i", 0.3406, 0.8773, 0.9134], ["B", "2i", 0.3405, 0.0069, 0.0387], ["B", "2i", 0.3835, 0.8738, 0.0655], ["B", "2i", 0.4214, 0.0562, 0.9046], ["B", "2i", 0.4378, 0.7285, 0.2372], ["B", "2i", 0.4874, 0.0475, 0.1494], ["B", "2i", 0.4875, 0.8397, 0.9491], ["Se", "2i", 0.1357, 0.128, 0.4032], ["Se", "2i", 0.1383, 0.3959, 0.6962], ["Se", "2i", 0.1666, 0.0247, 0.1104], ["Se", "2i", 0.1682, 0.7143, 0.8069], ["Se", "2i", 0.2656, 0.7257, 0.1543], ["Se", "2i", 0.3598, 0.1431, 0.7889], ["Se", "2i", 0.4011, 0.6034, 0.345], ["Se", "2i", 0.4506, 0.1064, 0.3216], ["Se", "2i", 0.4502, 0.6434, 0.8763]], "relaxed_in": "r²SCAN", "starting_structure": "a measured one from the Crystallography Open Database"}, "ground_state": {"method": "r²SCAN", "program": "dft", "energy_above_hull_meV_per_atom": 0, "magnetic_order": "none"}, "notes_on_the_results": {"notes": ["The crystal is so anisotropic that its polycrystal's moduli are only a rough guide.", "The remaining notes are on the crystal's structure and ground state.", "Its volume ends 5% larger than in the measured structure from which it began, which is beyond the usual error."]}, "run_times": {"this_property": ["r²SCAN relaxation in a fixed cell for the elastic constants, 13 runs (42 atoms, 3×3×3 k-mesh): from 41 s (3 steps) to 2.7 min (7 steps) on 16 vCPUs (Intel Xeon), summing to 24 min."]}}